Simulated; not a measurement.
{"formula": "CuRh2S4", "space_group": "Fd-3m", "property": "sound speeds, the Debye temperature, and rough estimates of the thermal conductivity", "method": {"name": "Christoffel's equation for sound, starting from the crystal as relaxed in RPBE", "program": "dft", "run_in": "RPBE", "by_quantity": ["Debye temperature, longitudinal speed of sound, transverse speed of sound: RPBE, from the elastic constants"], "in_general": "The elastic constants, from strained cells in the ground state's own method, give the speeds and the Debye temperature. Cahill's model gives the conductivity of a glass, and Slack's formula a rough one for the crystal, with no scattering calculated and the anharmonicity guessed from Poisson's ratio. In our test on 51 measured crystals, with r²SCAN's elastic constants, Slack's was typically off by a factor of 2.6, either way. The ground state's own program gives the stresses. Our own scripts fit the elastic constants to them, and apply the published formulas."}, "values": {"longitudinal_sound_speed_of_a_polycrystal_in_km/s": 5.12, "shear_sound_speed_of_a_polycrystal_in_km/s": 2.46, "Debye_mean_of_the_sound_speeds_in_km/s": 2.77, "highest_sound_speed_in_any_direction_in_km/s": 5.26, "lowest_sound_speed_in_any_direction_in_km/s": 2.33, "acoustic_impedance_of_a_polycrystal_in_MRayl": 27.4, "Debye_temperature_from_the_elastic_constants_in_K": 316, "least_lattice_thermal_conductivity_at_300_K_by_Cahill's_model_in_W/(m_K)": 0.75, "lattice_thermal_conductivity_at_300_K_by_Slack's_formula_in_W/(m_K)": null}, "structure": {"origin_choice": 2, "cell": {"a": 9.959}, "sites": [["Cu", "8a", 0.125, 0.125, 0.125], ["Rh", "16d", 0.5, 0.5, 0.5], ["S", "32e", 0.2602, 0.2602, 0.2602]], "relaxed_in": "RPBE", "starting_structure": "a measured one from the Crystallography Open Database"}, "notes_on_the_results": {"notes": ["Sound, from the elastic constants by the DFT code's RPBE: in a polycrystal 5.12 km/s lengthwise and 2.46 in shear, from a bulk modulus of 96.6 GPa, a shear modulus of 32.5 GPa and a density of 5.35 g/cm³. Its acoustic impedance is 27.4 MRayl.", "The three waves' speeds in km/s are 5.26, 2.33 and 2.33 along a. Over all directions they range from 2.33 to 5.26.", "Debye temperature: 316 K, from a mean speed of 2.77 km/s, which is over the single crystal's directions and weights the slowest waves most.", "Cahill's model gives 0.75 W/(m K) at 300 K for the conductivity that its lattice would have as a glass, which is roughly the least that it could have.", "In RPBE it is a metal, whose electrons carry and scatter heat, so Slack's estimate is left out."]}, "run_times": {"this_calculation": ["RPBE relaxation in a fixed cell for the elastic constants, 2 runs (14 atoms, 10×10×10 k-mesh): 52 s (5 steps) and 87 s (4 steps) on 16 vCPUs."]}}